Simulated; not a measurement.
{"formula": "C12H10O2PbS2", "space_group": "P2_1/c", "property": "surface energy and band edges", "of": {"face": "(1 0 2)", "termination": "half a plane of H, with half a plane of H at 0.25 Å, half a plane of HC at 0.53 Å, half a plane of C at 0.70 Å, half a plane of CS at 0.83 Å, half a plane of C at 0.96 Å, half a plane of C at 1.08 Å, half a plane of O at 1.20 Å, half a plane of PbH2C2 at 1.37 Å, half a plane of O at 1.55 Å, half a plane of C at 1.67 Å, half a plane of C at 1.79 Å, half a plane of CS at 1.92 Å, half a plane of C at 2.05 Å, half a plane of HC at 2.21 Å, half a plane of H at 2.49 Å, half a plane of H at 2.75 Å and H at 3.52 Å beneath it as cut"}, "method": {"name": "r²SCAN+rVV10 on a slab, with HSE06 for the band edges that are marked so", "program": "dft", "known_error": "In our tests on ten faces, ionisation energies were on average 0.4 eV off in HSE06 and 0.8 in r²SCAN, and up to 1.1 and 1.7 too low (MgO), and seven faces' affinities 0.3 and 0.4 eV off on average, and up to 0.9 and 1.2; the surface energy is untested."}, "notes": ["The band edges are the crystal's own, and leave out the face's states in the gap.", "Layers, chains or molecules can stay where the learned potential left them, with forces under the limit, so the outer atoms' moves are unsure.", "The cut isn't flat, but goes round some atoms.", "The slab is bare and stoichiometric. A learned potential (PET-OMat) chose its cut and starting positions, from which r²SCAN+rVV10 relaxed it, with its middle held. A reconstruction may have been missed.", "The remaining notes are on the crystal's structure and ground state.", "Without spin–orbit coupling, the gap in r²SCAN+rVV10 of a compound of Pb, Bi or Po can be far wider than the real one, as it is in PbTe and Bi₂Te₃.", "With spin–orbit coupling a gap in r²SCAN+rVV10 is usually too narrow, so it needn't be nearer the real one than the gap without."], "caution": "The crystal's structure or ground state is in some doubt; see the notes after the results.", "structure": {"cell": {"a": 14.987, "b": 5.11, "c": 7.554, "beta": 97.71}, "sites": [["Pb", "2a", 0, 0, 0], ["H", "4e", 0.1932, 0.1408, 0.7084], ["H", "4e", 0.2325, 0.6422, 0.5048], ["H", "4e", 0.3529, 0.1419, 0.6652], ["H", "4e", 0.3927, 0.6445, 0.4637], ["H", "4e", 0.491, 0.335, 0.7531], ["C", "4e", 0.2007, -0.0009, 0.3576], ["C", "4e", 0.2364, 0.2985, 0.7645], ["C", "4e", 0.2581, 0.7008, 0.9295], ["C", "4e", 0.3267, 0.2975, 0.741], ["C", "4e", 0.3485, 0.7001, 0.9072], ["C", "4e", 0.3828, 0.0013, 0.3126], ["O", "4e", 0.4719, -0.0083, 0.2892], ["S", "4e", 0.0853, 0.502, 0.8846]], "relaxed_in": "r²SCAN+rVV10", "starting_structure": "a measured one from the Crystallography Open Database", "slab": {"atoms": 270, "thickness_A": 17.6, "surface_cell": {"a": 5.11, "b": 31.88, "gamma": 90.0}}}, "values": {"surface_energy_J_per_m2": 0.25, "ionisation_energy_eV": 5.0, "electron_affinity_eV": 3.63, "ionisation_energy_hse06_eV": 5.29, "electron_affinity_hse06_eV": 3.41, "gap_at_face_eV": 1.13, "filled_surface_states_above_valence_top_eV": 0.23, "tensile_surface_stress_averaged_over_directions_N_per_m": 0.2, "outer_atoms_move_out_from_slab_middle_A": {"H": 0.2}}, "ground_state": {"method": "r²SCAN+rVV10", "program": "dft", "energy_above_hull_meV_per_atom": 184, "magnetic_order": "none"}, "notes_on_the_results": {"notes": ["The cut breaks 2.5 Pb–S (3.01 Å) bonds per nm², besides 2.5 H···O (1.80 Å) hydrogen bonds, for the two new faces together.", "The values leave out spin–orbit coupling, which takes the crystal's gap from 1.37 to 1.11 eV, and can move both band edges.", "Another cut of this face gives 0.18 J/m².", "The remaining notes are on the crystal's structure and ground state.", "The crystal's relaxation moved far from the starting structure."]}, "run_times": {"this_property": ["The learned potential PET-OMat, first guess at the structure, which DFT may not use (54 atoms): 17 s on 4 vCPUs (Intel Xeon).", "The learned potential PET-OMat, screening and relaxations of candidate slabs, 4 runs: from 5.4 min (at most 128 atoms, 1 face) to 14 min (at most 200 atoms, 9 faces) on 16 vCPUs (Intel Xeon), summing to 33 min.", "r²SCAN+rVV10 relaxation in a fixed cell, 8 runs (cell with vacuum): from 38 s (108 atoms, 4 k-points, 12 steps) to 6.8 min (270 atoms, 4 k-points, 9 steps) on 16 vCPUs, summing to 28 min.", "r²SCAN+rVV10 single point, 15 runs: from 9 s (108 atoms, 3 k-points, cell with vacuum) to 2.9 min (270 atoms, 4 k-points, cell with vacuum) on 16 vCPUs, summing to 13 min.", "r²SCAN+rVV10 single point with band energies, 6 runs: from 8 s (54 atoms, 12 k-points, bands at 1 k-point) to 6.2 min (270 atoms, 4 k-points, bands at 13 k-points, cell with vacuum) on 16 vCPUs (Intel Xeon), summing to 17 min.", "HSE06 single point with band energies (54 atoms, 32 k-points, bands at 2 k-points): 55 s on 32 vCPUs (AMD EPYC).", "HSE06 single point, 4 runs (3 k-points, cell with vacuum): from 1.9 min (108 atoms) to 7.2 min (162 atoms) on 16 vCPUs (Intel Xeon), summing to 19 min.", "Together these used 30 vCPU-hours.", "These runs were for 4 cuts of its faces together."]}}